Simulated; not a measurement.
{"formula": "CaLa8S12", "space_group": "Cc", "property": "electric field gradients and quadrupole couplings", "method": {"name": "r²SCAN", "program": "dft", "known_error": "In our tests on 74 crystals, 83 quadrupole couplings of various elements lay typically 10% from the measured ones, and within 25% four times in five, though small ones can be far off."}, "notes": ["The gradients are for atoms at rest. Vzz is the tensor's principal value of largest size. A coupling is the size of eQVzz/h, for the isotope's tabulated quadrupole moment Q (Stone, IAEA, INDC(NDS)-0833, 2021). A site's number counts its element's sites in the structure's order."], "caution": "Some of these results are doubtful; see the notes after them.", "values": {"sites": {"Ca": {"Vzz_1e21_V_per_m2": 2.01, "asymmetry": 0.01, "isotope": "43Ca", "quadrupole_coupling_size_MHz": 1.98, "highest_NQR_line_MHz": 0.425}, "La1": {"Vzz_1e21_V_per_m2": 5.34, "asymmetry": 0.09, "Vzz_axis": "at 76° to its shortest bond (to S)", "isotope": "139La", "quadrupole_coupling_size_MHz": 26.6, "highest_NQR_line_MHz": 5.69}, "La2": {"Vzz_1e21_V_per_m2": 5.43, "asymmetry": 0.03, "Vzz_axis": "at 81° to its shortest bond (to S)", "isotope": "139La", "quadrupole_coupling_size_MHz": 27.1, "highest_NQR_line_MHz": 5.8}, "La3": {"Vzz_1e21_V_per_m2": 6.19, "asymmetry": 0.06, "Vzz_axis": "at 86° to its shortest bond (to S)", "isotope": "139La", "quadrupole_coupling_size_MHz": 30.9, "highest_NQR_line_MHz": 6.61}, "La4": {"Vzz_1e21_V_per_m2": 5.72, "asymmetry": 0.17, "Vzz_axis": "at 86° to its shortest bond (to S)", "isotope": "139La", "quadrupole_coupling_size_MHz": 28.5, "highest_NQR_line_MHz": 6.08}, "La5": {"Vzz_1e21_V_per_m2": 6.2, "asymmetry": 0.06, "Vzz_axis": "at 78° to its shortest bond (to S)", "isotope": "139La", "quadrupole_coupling_size_MHz": 30.9, "highest_NQR_line_MHz": 6.61}, "La6": {"Vzz_1e21_V_per_m2": 6.24, "asymmetry": 0.09, "Vzz_axis": "at 76° to its shortest bond (to S)", "isotope": "139La", "quadrupole_coupling_size_MHz": 31.1, "highest_NQR_line_MHz": 6.66}, "La7": {"Vzz_1e21_V_per_m2": 5.23, "asymmetry": 0.15, "Vzz_axis": "at 81° to its shortest bond (to S)", "isotope": "139La", "quadrupole_coupling_size_MHz": 26.1, "highest_NQR_line_MHz": 5.57}, "La8": {"Vzz_1e21_V_per_m2": 6.15, "asymmetry": 0.14, "Vzz_axis": "at 80° to its shortest bond (to S)", "isotope": "139La", "quadrupole_coupling_size_MHz": 30.6, "highest_NQR_line_MHz": 6.55}, "S1": {"Vzz_1e21_V_per_m2": 1.24, "asymmetry": 0.27, "isotope": "33S", "quadrupole_coupling_size_MHz": 2.08, "highest_NQR_line_MHz": 1.05}, "S2": {"Vzz_1e21_V_per_m2": 1.31, "asymmetry": 0.49, "isotope": "33S", "quadrupole_coupling_size_MHz": 2.19, "highest_NQR_line_MHz": 1.14}, "S3": {"Vzz_1e21_V_per_m2": 1.28, "asymmetry": 0.8, "isotope": "33S", "quadrupole_coupling_size_MHz": 2.14, "highest_NQR_line_MHz": 1.18}, "S4": {"Vzz_1e21_V_per_m2": 1.68, "asymmetry": 0.28, "isotope": "33S", "quadrupole_coupling_size_MHz": 2.83, "highest_NQR_line_MHz": 1.43}, "S5": {"Vzz_1e21_V_per_m2": 1.68, "asymmetry": 0.21, "isotope": "33S", "quadrupole_coupling_size_MHz": 2.82, "highest_NQR_line_MHz": 1.42}, "S6": {"Vzz_1e21_V_per_m2": 1.36, "asymmetry": 0.82, "isotope": "33S", "quadrupole_coupling_size_MHz": 2.29, "highest_NQR_line_MHz": 1.27}, "S7": {"Vzz_1e21_V_per_m2": 1.32, "asymmetry": 0.67, "isotope": "33S", "quadrupole_coupling_size_MHz": 2.22, "highest_NQR_line_MHz": 1.19}, "S8": {"Vzz_1e21_V_per_m2": 1.26, "asymmetry": 0.24, "isotope": "33S", "quadrupole_coupling_size_MHz": 2.11, "highest_NQR_line_MHz": 1.06}, "S9": {"Vzz_1e21_V_per_m2": 1.83, "asymmetry": 0.41, "isotope": "33S", "quadrupole_coupling_size_MHz": 3.07, "highest_NQR_line_MHz": 1.58}, "S10": {"Vzz_1e21_V_per_m2": 1.61, "asymmetry": 0.44, "isotope": "33S", "quadrupole_coupling_size_MHz": 2.7, "highest_NQR_line_MHz": 1.39}, "S11": {"Vzz_1e21_V_per_m2": 1.23, "asymmetry": 0.04, "isotope": "33S", "quadrupole_coupling_size_MHz": 2.07, "highest_NQR_line_MHz": 1.04}, "S12": {"Vzz_1e21_V_per_m2": 1.28, "asymmetry": 0.84, "isotope": "33S", "quadrupole_coupling_size_MHz": 2.15, "highest_NQR_line_MHz": 1.19}}}, "structure": {"cell": {"a": 12.373, "b": 12.374, "c": 14.491, "beta": 115.31}, "sites": [["Ca", "4a", 0.0007, 0.0609, -0.0003], ["La", "4a", 0.0401, 0.1838, 0.3338], ["La", "4a", 0.0624, 0.1251, 0.7497], ["La", "4a", 0.1684, 0.4392, 0.8326], ["La", "4a", 0.2077, 0.3102, 0.1665], ["La", "4a", 0.2316, 0.3777, 0.5808], ["La", "4a", 0.3294, 0.061, 0.6666], ["La", "4a", 0.3759, 0.186, 0.0005], ["La", "4a", 0.3988, 0.1292, 0.4178], ["S", "4a", 0.0034, 0.4281, 0.3818], ["S", "4a", 0.049, 0.5002, 0.1159], ["S", "4a", 0.0893, 0.1796, 0.5503], ["S", "4a", 0.113, 0.2445, 0.9518], ["S", "4a", 0.1655, 0.0744, 0.2126], ["S", "4a", 0.217, 0.0035, 0.4503], ["S", "4a", 0.2511, 0.3224, 0.3822], ["S", "4a", 0.2799, 0.2503, 0.7853], ["S", "4a", 0.3399, 0.425, 0.0475], ["S", "4a", 0.3798, 0.4967, 0.2846], ["S", "4a", 0.421, 0.1739, 0.2172], ["S", "4a", 0.444, 0.2473, 0.6192]], "relaxed_in": "r²SCAN", "starting_structure": "a guess, made by putting other elements into another crystal's structure, and relaxing or resizing it with learned potentials"}, "ground_state": {"method": "r²SCAN", "program": "dft", "energy_above_hull_meV_per_atom": 24, "magnetic_order": "none"}, "notes_on_the_results": {"notes": ["At Ca, S1, S2, S3, S4, S5, S6, S7, S8, S9, S10, S11 and S12, a coarser mesh of k-points may change the gradient by up to a quarter, or by 0.04 × 10²¹ V/m² where it is small.", "Where the asymmetry is near 1, Vzz's sign and axis say little.", "The remaining notes are on the crystal's structure and ground state.", "The ground state's Fermi level lies about 0.4 eV above a gap of about 2.4 eV, with 4 electrons between them for every 42 atoms."]}, "run_times": {"this_property": ["r²SCAN single point with electric field gradients, 2 runs (42 atoms): 47 s (75 k-points) and 1.9 min (120 k-points) on 16 vCPUs (AMD EPYC)."]}}